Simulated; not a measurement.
{"formula": "Bi10Mo3O24", "space_group": "C2", "property": "point defect", "of": {"defect": "interstitial O"}, "method": {"name": "r²SCAN supercell at one k-point, searched from several starting structures in PBEsol, corrected for its size, and set against HSE06's band edges", "program": "VASP 6.6.1, with our DFT code for the band edges and the permittivity, and pydefect 0.10.1 for the correction", "known_error": "This sort of defect wasn't checked systematically, but donors' levels deeper than 0.1 eV were 0.4 eV from measured ones on average, and anion vacancies' 0.6 eV; formation energies were 0.5 eV off for Schottky and Frenkel pairs, nearly all in halides, and a like calculation of neutral oxygen vacancies was 0.8 eV off."}, "notes": ["Charges from 0 to −2 were calculated, in a supercell of 74 atoms whose images lie 10.4 Å apart. There, at one mean-value k-point, away from Γ, VASP relaxed nine defect structures with PBEsol, and then, with r²SCAN, the best at each charge that the defect held. A relaxation stops, often at its first step in the second functional, once it is predicted to gain under 4 meV more in the first or 8 meV in the second, and that gain is counted. One that runs out of steps may have up to 50 meV left. The size correction (after Kumagai and Oba) uses a static permittivity of 24 to 39 by axis.", "Only its likeliest places were calculated, so a lower one may have been missed. Only the nearest neighbours are listed, so longer bonds may be left out. In such a compound of Bi and Mo, HSE06's gap may be too wide as well as too narrow, and the levels' depths err with it. The edges' error also passes into the formation energies of charged states, and of those with a shallow or localised carrier.", "The remaining notes are on the crystal's structure and ground state.", "With spin–orbit coupling a gap in r²SCAN is usually too narrow, so it needn't be nearer the real one than the gap without."], "caution": "The crystal's structure or ground state is in some doubt; see the notes after the results.", "structure": {"cell": {"a": 23.734, "b": 5.658, "c": 8.729, "beta": 95.89}, "sites": [["Bi", "4c", 0.0367, 0.0003, 0.324], ["Bi", "4c", 0.0759, 0.5, 0.5907], ["Bi", "4c", 0.1483, 0.4789, 0.2475], ["Bi", "4c", 0.1929, 0.9182, 0.5458], ["Bi", "4c", 0.2397, 0.4764, 0.8126], ["Mo", "2a", 0, 0.5169, 0], ["Mo", "4c", 0.1265, 0.9575, 0.9251], ["O", "2b", 0, 0.2047, 0.5], ["O", "2b", 0, 0.7186, 0.5], ["O", "4c", 0.0102, 0.3472, 0.8353], ["O", "4c", 0.06, 0.6987, 0.0512], ["O", "4c", 0.0757, 0.892, 0.7666], ["O", "4c", 0.1029, 0.2669, 0.405], ["O", "4c", 0.1086, 0.1364, 0.0813], ["O", "4c", 0.1084, 0.7557, 0.4247], ["O", "4c", 0.171, 0.7153, 0.9892], ["O", "4c", 0.1757, 0.1386, 0.8372], ["O", "4c", 0.1757, 0.5725, 0.6438], ["O", "4c", 0.222, 0.7493, 0.3478], ["O", "4c", 0.2231, 0.2642, 0.313]], "relaxed_in": "r²SCAN", "starting_structure": "a calculated one from the Materials Project"}, "values": {"host_band_gap_eV": 3.82, "stable_charges": [0, -2], "further_charges_may_be_stable": true, "transition_levels": [{"charges": "0/-2", "above_valence_band_eV": 1.06, "below_conduction_band_eV": 2.76}], "formation_energy_with_fermi_level_at_valence_band_top_eV": {"0": 2.32, "-2": 4.45}, "formation_energy_with_fermi_level_in_mid_gap_eV": 0.63, "growth_for_these_energies": {"favours_the_defect": "most", "chemical_potentials_from_elements_at_0_K_eV": {"O": -1.1}, "in_equilibrium_with": ["O₂ gas at 1000 K and 1 bar"]}, "opposite_growth": {"chemical_potentials_from_elements_at_0_K_eV": {"O": -2.19}, "in_equilibrium_with": ["elemental Bi", "solid Bi₂MoO₆ from the Materials Project"], "adds_to_formation_energy_eV": 1.08}}, "ground_state": {"method": "r²SCAN", "program": "our DFT code", "energy_above_hull_meV_per_atom": 0, "magnetic_order": "none"}, "notes_on_the_results": {"notes": ["Aligned by the mean electrostatic potential, HSE06's valence-band top lies 0.49 eV below r²SCAN's, and its conduction-band bottom 0.30 eV above r²SCAN's, whose gap is 3.03 eV with the supercell's settings. These values leave out spin–orbit coupling, which narrows the ground state's gap by 0.12 eV. Unless it is said below, a deep level stays put while those edges move, so its depth changes by that edge's shift.", "The level (0/−2) takes more than one electron at once (negative U), and there the charge −1 lies 0.20 eV higher with its hole self-trapped (and its self-interaction taken out).", "At a charge of −2, it has 1 Mo at 2.18 Å, 3 Bi at 2.28 to 2.54 Å and 3 O at 2.51 to 2.66 Å. At a charge of 0, it has 1 O at 1.48 Å, and one O atom has moved 0.7 Å away from it.", "From its element at 0 K, whatever else that would form, it costs 1.10 eV less.", "The following capture's numbers are only for information, and aren't settled, since one of its two states is never stable. At a charge of −1 the defect can capture an electron from the conduction-band bottom, which frees 2.96 eV. The atoms then move, by 4.9 amu^½ Å in mass-weighted distance, and give 0.96 eV to phonons, so the emission peaks at 2.00 eV. Of that relaxation, 0.29 eV is the correction for the cell's size, mostly for the ions' polarisation beyond it. The motion and its forces are only those within the cell. By the forces that set off that motion, the phonons' mean energy is 47 meV, and so the Huang–Rhys factor is 20. That makes the band 0.50 eV wide at half its height in the cold, and 0.59 eV at 300 K. The two states' parabolas cross 1.0 eV up, which is the classical barrier to capture without light. Any error in HSE06's gap passes into these energies. This capture is at the level (−1/−2), 0.86 eV above the valence-band top and 2.96 eV below the conduction-band bottom. That isn't among the levels above, since the state at a charge of −1 misses being stable by 0.20 eV where it comes nearest. In that state the hole traps itself. 32% of its orbital is on one O, with 18% on one Bi and 26% in all on three more O, up to 4.4 Å away. The first O's bond to Mo, of 2.18 Å, lengthens by 0.43 Å, and its 3 bonds to Bi, of 2.28 to 2.54 Å, change by between −0.23 and +0.07 Å. The O moves 0.34 Å relative to those neighbours.", "No run was made at a positive charge, since the search stops where PBEsol shows no level of the defect's own for more holes, so such a state isn't ruled out.", "With the Fermi level at the valence-band top, the formation energy is 3.59 eV at a charge of −1. By these runs that charge is never stable.", "O₂ is taken as no richer than at 1000 K and 1 bar, and all else is at 0 K. With the Fermi level less than 1.59 eV below the conduction-band bottom its energy is below zero, so it would form until it had pushed the Fermi level back.", "The remaining notes are on the crystal's structure and ground state.", "The ground state's band edges weren't searched for again with spin–orbit coupling, so its gap with that may be too wide.", "Without spin–orbit coupling, a wide gap in r²SCAN of an oxide of Bi is typically within about 10% of the measured edge of absorption."]}, "run_times": {"this_property": ["Our DFT code, r²SCAN single point (37 atoms, 25 k-points): 18 s on 16 vCPUs (AMD EPYC).", "Our DFT code, HSE06 single point with band energies (37 atoms, 15 k-points, bands at 4 k-points): 6.4 min on 16 vCPUs (AMD EPYC).", "Our DFT code, r²SCAN single point with band energies (37 atoms, 36 k-points, bands at 4 k-points): 24 s on 16 vCPUs (AMD EPYC).", "Our DFT code, r²SCAN DFPT Γ-point phonons, permittivity and Born charges with their ground state (37 atoms, 25 k-points, further k-points of its own for the field's response): 4.8 min on 16 vCPUs (AMD EPYC).", "Our DFT code, r²SCAN DFPT Γ-point phonons with their ground state (37 atoms, 80 k-points): 26 min on 16 vCPUs (AMD EPYC).", "pydefect, finite-size charge corrections, 15 runs: 2 to 6 s each on 4 vCPUs (AMD EPYC), summing to 41 s.", "Its runs, timed or not, include those on the perfect crystal, and any on an element, but not those behind its hull of competing phases."]}}